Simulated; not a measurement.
{"material": "amorphous Al₀.₆Si₀.₄N₁.₁₃ on Si", "family": "amorphous insulators on silicon, germanium and other cubic channels", "design": {"channel": "Si", "host": "Al", "guest": "Si", "share": 0.4, "nitrogen": 1}, "what": "band alignment of amorphous Al₀.₆Si₀.₄N₁.₁₃ and Si(001), as the mean of 10 stacks", "method": "A stack is periodic, with two abrupt interfaces on Si(001), and has no native oxide, interlayer, hydrogen or fixed charge. The insulator has just enough extra anions to take the electrons of the faces' cut bonds. The insulator was melted and quenched between the faces by the learned potential PET-MAD, with every mass set to 25 u, under restraints that keep the channel whole, its back bonds free of anions, the anions apart and the film unpolarised. Then r²SCAN relaxed it for up to about eight steps at one k-point, with the channel's inner planes held, and lined up the two sides by the potentials at their atoms. The insulator's edges are medians over 6 cells of the glass alone, which PET-MAD quenched and r²SCAN relaxed. They are from PBE0 with 1/ε∞ of exact exchange, in one snapshot of PET-MAD's zero-point and 300 K vibrations. The channel's edges are HSE06's at r²SCAN's lattice, with the valence edge raised as spin–orbit coupling raises r²SCAN's. The code is our DFT code, but for the channel's lattice and spin–orbit shift and the glass's ε∞, which are VASP's. The optical permittivity is from r²SCAN in VASP.", "check_against_measurements": {"summary": "This method failed its check, against internal photoemission from one group on 12 channels and photoemission from seven groups on silicon. Between channels, a change in the insulator's conduction edge over the channel's valence edge was 0.68 eV off (root mean square), where 0.5 was allowed and predicting no change gives 0.70. A change of insulator was 0.69 eV off for electrons, against 0.64, and 0.87 for holes, against 0.92. Without silica, both were about twice as far off as predicting no change. Against internal photoemission, the conduction edges of insulators other than silica lay 0.5 eV too low on silicon, on average, and 0.5 eV too high on germanium. Barriers for holes were 0.7 eV too high on average, and Al₂O₃'s and HfO₂'s on silicon 0.9 to 2.3 eV too high. Nine of the alloy channels weren't compared, SiGe among them. The channel's gap, which the barrier for electrons subtracts, is unchecked, as are the density, the permittivity and the bonds.", "properties": {}}, "caveats": ["The potential feels no long-range field, and it sets where the ions near the interface end up, and so the interface's dipole. Melting eight pairs again in r²SCAN moved their mean barriers by up to 0.7 eV, and the standard errors leave that out.", "A stack has a gap if r²SCAN gives it over 0.3 eV at its one k-point. The others are averaged in, and the mean is unsound if they are the majority.", "By our own rule, a cell is partly crystallised if its cations' strongest Bragg peak is over half a perfect crystal's. Glassy ones have 0.15 to 0.4 of it, and some lie between.", "The hybrid's gaps of these glasses can miss those of real films by about 2 eV either way. Silica's is 9.9 eV against a measured 8.9 (Afanas'ev and Stesmans, 2000)."], "why_null": "On silicon, melts by this potential put the conduction edges of Al₂O₃, AlN and ZrO₂ 0.9 to 1.7 eV below those from internal photoemission, so such melts' barriers are left null where the cations are mostly Al or mostly Zr.", "against_photoemission": "This very pair wasn't compared. In the check's AlN on Si, the insulator's conduction edge over the channel's valence edge is 1.70 eV below one group's measured value, and the barrier for holes is 0.53 eV below what follows from that group's gap of the insulator. This design may miss by another amount.", "percent_of_stacks_with_a_gap": 30.0, "channel_gap_ev": 1.117, "values": {"electron_barrier_ev": null, "hole_barrier_ev": null, "insulator_gap_ev": 4.251, "density_g_cm3": 2.848, "optical_permittivity": 4.014}, "standard_errors_of_sampling": {"electron_barrier_ev": null, "hole_barrier_ev": null, "insulator_gap_ev": 0.105, "density_g_cm3": 0.015, "optical_permittivity": 0.019}, "standard_deviation_between_stacks_ev": 0.79, "with_the_glass_edges_from": {"r2scan": {"electron_barrier_ev": null, "hole_barrier_ev": null}, "hse06": {"electron_barrier_ev": null, "hole_barrier_ev": null}, "dielectric_dependent_pbe0_at_rest": {"electron_barrier_ev": null, "hole_barrier_ev": null}}, "partly_crystallised_but_counted_with_the_rest": {"stacks": "0 of 10", "cells_of_the_glass": "0 of 6"}, "definitions": "The barrier for holes is the channel's valence edge less the insulator's, and that for electrons is the insulator's conduction edge less the channel's. By our own rule, the glass's valence edge passes over one filled level for every 20 anions, which in oxides usually puts it 0.2 to 0.7 eV under the highest, and with nitrogen can put it further. Its conduction edge passes over up to as many empty levels that are spread over fewer than ten atoms.", "run_times": ["r²SCAN and HSE06 on the channel's crystal in our DFT code (8 atoms): 26 s on 16 vCPUs (Intel Xeon).", "melt, quench and vibrations of the glass with PET-MAD, 6 runs (143 atoms): 4,135 to 4,321 s each on 4 vCPUs (AMD EPYC).", "r²SCAN relaxation of the glass in our DFT code, 6 runs (143 atoms): 68 to 460 s each on 16 vCPUs (AMD EPYC).", "levels of the glass in our DFT code, once with HSE06 and twice with dielectric-dependent PBE0, 6 runs (143 atoms): 167 to 442 s each on 16 vCPUs (AMD EPYC, Intel Xeon).", "melt and quench of the insulator on the channel with PET-MAD, 10 runs (263 atoms): 543 to 1,493 s each on 16 vCPUs (AMD EPYC, Intel Xeon).", "r²SCAN relaxation of the stack in our DFT code, 10 runs (263 atoms): 95 to 494 s each on 16 vCPUs (AMD EPYC, Intel Xeon)."]}